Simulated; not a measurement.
{"property": "capture of carriers at a defect's level", "host": "wurtzite ZnO", "formula": "ZnO", "space_group": "P6_3mc", "defect": "Ru on a site of Zn", "symbol": "Ru_Zn", "level": "(+1/0)", "series": ["Capture at the levels of Ru_Zn in wurtzite ZnO", "Capture at the (+1/0) level of Ru_Zn in wurtzite ZnO, alone and with a neighbouring defect", "Capture at the (+1/0) level of defects on a site of Zn in wurtzite ZnO", "Capture at the (+1/0) level of Ru on a cation's site, in several hosts"], "method": "Every value is calculated by DFT, and not measured, in our plane-wave PAW DFT code. Each is under its method's name: the screened hybrid HSE06; DD-r²SCAN, which is r²SCAN with a share of 1/ε∞ = 0.229 of unscreened exact exchange; the middle-range hybrid HISS; or plain r²SCAN, whose gap is too narrow. The cell has 140 sites, on r²SCAN's lattice, with one mean-value k-point and smooth cutoffs centred on 510 eV (HSE06 and HISS) and 540 eV (DD-r²SCAN and r²SCAN). Each charge's start came from a search of many sites, shapes and spins in r²SCAN and HSE06. HSE06 relaxed those starts. To find two states that a downhill path joins, one charge's structure is then given the other charge and relaxed. Each method relaxed both states at those spins, and followed each along the line through the minima, with closed shells kept unpolarised. Lower electronic states were searched for at both minima's structures, and not at the other points. The points take a looser SCF tolerance than the default, which moved a test's energy by under 0.2 meV. Where the carrier leaves its orbital on the defect, the difference of the two curves is extended as a straight line. Levels have Kumagai and Oba's correction (Phys. Rev. B 89, 195205), and count from that method's own band edges. The ions beyond the cell are added, as a second vibration that a point charge displaces, to the relaxation energies, Huang–Rhys factors, light, barriers and cross-sections. Cross-sections follow Alkauskas, Yan and Van de Walle (Phys. Rev. B 90, 075202), on each method's anharmonic curves. All take HSE06's electron–phonon coupling with the bands within 26 meV of the edge, uncorrected for the cell's charge, and a point charge's Sommerfeld factor at HSE06's harmonic mean mass. That analysis is by our own code. There is no spin–orbit coupling, dispersion term, vibrational entropy or narrowing of the gap by vibrations.", "lab_check": {"result": "This kind missed most of the marks that were set before it was compared with measurements. Only its levels passed. The figures are HSE06's, mostly for Si, Ge and GaN, and no gate oxide or silicon nitride was checked.", "levels": "Passed in HSE06 and DD-r²SCAN, and missed in the other two. 55 of 57 were found, and missed by 0.13 eV on average (10% of the gap), and by up to 0.67. DD-r²SCAN's missed by 0.13, HISS's by 0.18 and r²SCAN's by 0.28. Differences within a host missed by 0.14 eV, which is 90% of their mean size, though those over 0.2 eV had the right sign in 93% of pairs. The only three in oxides (Ga₂O₃ and ZnO) were all about 0.4 eV too shallow (34 to 71% of their depth). HSE06's gaps of GaN and AlN are 8% too narrow, and the other hybrids' 5 to 16% too wide. Oxides' gaps may be further off.", "relaxation_energies": "Missed. 20 were too large by 0.17 eV on average (53% of the measured mean), as an offset and not a factor, and the other hybrids' were larger still. In GaN about 0.07 eV of that comes from how the measured ones are defined. Changes within a host were good to 28%, and those over 0.1 eV had the right sign in 96% of pairs. Ten phonon energies were 37% too low, largely as they leave out the ions beyond the cell.", "light": "Missed. All 16 energies were too low, by 0.45 eV on average (17%; DD-r²SCAN's missed by 12% and HISS's by 11%) and by up to 1.3 in ZnO, though changes over 0.2 eV within a host all had the right sign. Ten widths in GaN were within 11% on average, but their order was unreliable.", "cross_sections": "Missed badly. 30 of 44 got a value. The 16 that release under three times their relaxation energy were off by a median factor of 10, and by up to 10⁵. The other 14 were off by a median factor of about 6,000, and by up to 10¹⁰ or more, nearly all too low, as were all 7 at attractive centres.", "barriers": "Missed. The cross-sections' own had a value for only 11, which missed by 0.02 eV on average, or as much as their size. Of the 16 classical barriers on the curves, 8 were under 0.1 eV, and the rest were 0.12 to 2.3 eV. So a high barrier or a small cross-section here doesn't show that the real capture is slow."}, "known_error": "A random sample, of 69 levels of 25 defects, was repeated in HSE06 in a cell about twice as large, at one k-point. In gaps over 2 eV the levels moved by 0.3% of the gap on average, the relaxation energies by 1.5% of their mean and the barriers by 5% of theirs. In narrower gaps those were 1.3%, 7% and 27%, the last mostly in a few cases. Cross-sections typically moved under twofold, but at worst by over 10⁵ (in Ge). By the later, fuller set of those repeats, about one in nine distances between the minima, and one in seven Huang–Rhys factors, moved by 10% or more. Searching 26 crossings in all coordinates changed their barriers by about 20% of their mean, and lowered 5 by over 0.1 eV. In a small cell, VASP's HSE06 repeated 172 sums of the two relaxation energies to 0.3% of their mean in the wider gaps, and to 0.5% in the narrower. In one more it ended in another electronic state, and was 55% higher. A barrier that rests on an extended curve is rough. Searching 47 defects again, with three times the random moves, found a state that was over 0.1 eV lower at 5 of their 154 stable charges (3%), all in oxides.", "definitions": "Q is the mass-weighted distance along the straight line from the higher charge's minimum (x = 0) to the lower's (x = 1). A charge's relaxation energy is its energy at the other's structure above its own minimum. Its phonon energy is from the cell's curvature along Q about that minimum, and its Huang–Rhys factor counts the phonons in its relaxation. A barrier on the curves is the least classical energy at which the two states meet, with the carrier at its band's edge. Tunnelling or a crossing off the line can make a real activation energy far lower, and a repulsive centre's field adds to it. Marcus's is (released − λ)²/4λ, for the mean relaxation energy λ, where the two are within twofold. A capture is inverted if it releases more than the final charge's relaxation energy. Light's energies are vertical ones, between the level and that band's edge. They're given where they lie in the gap and both charges keep the carrier on the defect, and don't show that it glows. A width is at half height, for a Gaussian. It takes one vibration along the line for all those in the cell, and so is narrower than they would give wherever soft and stiff ones both take part. A cross-section is for direct capture by many phonons alone, into one final structure, and is the coefficient over √(3kT/m), with the density-of-states mass. It leaves out capture through excited or hydrogen-like states, other vibrations, Auger capture and light, so a real one can be far larger. The carrier is taken to be in its band, though many oxides trap holes by themselves. A host's atom between the sites, with an empty site beside it, has sometimes just swung aside by about 1 Å, with its bonds whole. A small v is a vacancy.", "notes_with_values_in_HSE06_unless_they_name_another_method": ["Some of these results are doubtful; see the notes after them."], "band_gap_eV": {"HSE06": 2.54, "DD-r²SCAN": 3.35, "HISS": 3.46, "r²SCAN": 1.26}, "level_above_valence_band_eV": {"HSE06": 2.22, "DD-r²SCAN": 2.68, "HISS": 2.54, "r²SCAN": 1.48}, "distance_between_the_minima_u½Å": {"HSE06": 2.55, "DD-r²SCAN": 1.6, "HISS": 1.43, "r²SCAN": 4.06}, "longest_move_of_an_atom_Å": {"HSE06": 0.19, "DD-r²SCAN": 0.13, "HISS": 0.12, "r²SCAN": 0.33}, "part_of_each_relaxation_energy_from_ions_beyond_the_cell_eV": 0.21, "states": [{"charge": 1, "net_spin_μB": 5, "structure_in_HSE06": "One Ru lies on a 4-fold site of Zn, with 4 O at 2.04 to 2.05 Å.", "relaxation_energy_eV": {"HSE06": 0.86, "DD-r²SCAN": 0.85, "HISS": 0.9, "r²SCAN": 0.85}, "phonon_energy_meV": {"HSE06": 30, "DD-r²SCAN": 48, "HISS": 55, "r²SCAN": 19}, "Huang_Rhys_factor": {"HSE06": 25.0, "DD-r²SCAN": 16.0, "HISS": 15.0, "r²SCAN": 37.0}}, {"charge": 0, "net_spin_μB": 4, "structure_in_HSE06": "One Ru lies on a 4-fold site of Zn, with 4 O at 2.08 to 2.21 Å.", "relaxation_is_a_rough_one_from_an_extended_curve_in": "r²SCAN", "relaxation_energy_eV": {"HSE06": 0.79, "DD-r²SCAN": 0.85, "HISS": 0.9, "r²SCAN": 0.81}, "phonon_energy_meV": {"HSE06": 28, "DD-r²SCAN": 45, "HISS": 51, "r²SCAN": 18}, "Huang_Rhys_factor": {"HSE06": 24.0, "DD-r²SCAN": 17.0, "HISS": 16.0, "r²SCAN": 36.0}}], "electron_capture": {"reaction": "Ru_Zn(+1) + e⁻ → Ru_Zn(0)", "centre": "attractive", "energy_released_eV": {"HSE06": 0.33, "DD-r²SCAN": 0.67, "HISS": 0.92, "r²SCAN": -0.22}, "barrier_rests_on_an_extended_curve_in": "r²SCAN", "barrier_on_the_curves_eV": {"HSE06": 0.08, "DD-r²SCAN": 0.01, "HISS": 0.0}, "Marcus's_barrier_eV": {"HSE06": 0.08, "DD-r²SCAN": 0.01, "HISS": 0.0, "r²SCAN": 0.33}, "absorbed_light_that_frees_the_carrier_eV": {"HSE06": 1.19, "DD-r²SCAN": 1.53, "HISS": 1.82, "r²SCAN": 0.63}, "doubts_on_the_cross_section": "With the coupling at Ru_Zn(+1) instead, HSE06 gives 1.7e-18 cm². An attractive centre often captures much faster through its hydrogen-like states.", "direct_multiphonon_cross_section_at_300_K_cm²": {"HSE06": 1.5e-16, "DD-r²SCAN": 8.3e-16, "HISS": 9.5e-16, "r²SCAN": 4.1e-21}, "its_range_among_the_hybrids_in_decades": 0.8, "in_HSE06": {"coupling_eV_per_u½Å": 0.007, "coupling_taken_at": "Ru_Zn(0)", "Sommerfeld_factor_at_300_K": 8.9, "coefficient_at_300_K_cm³_per_s": 3.6e-09, "cross_section_cm²": {"150 K": 1e-16, "450 K": 1.8e-16}, "its_activation_energy_near_300_K_eV": 0.01}}, "hole_capture": {"reaction": "Ru_Zn(0) + h⁺ → Ru_Zn(+1)", "centre": "neutral", "energy_released_eV": {"HSE06": 2.22, "DD-r²SCAN": 2.68, "HISS": 2.54, "r²SCAN": 1.48}, "Marcus's_barrier_eV": {"HSE06": 0.58, "DD-r²SCAN": 0.98, "HISS": 0.75, "r²SCAN": 0.13}, "emitted_light_eV": {"HSE06": 1.36, "DD-r²SCAN": 1.82, "HISS": 1.64, "r²SCAN": 0.63}, "its_width_at_0_K_eV": {"HSE06": 0.43, "DD-r²SCAN": 0.49, "HISS": 0.52, "r²SCAN": 0.37}, "absorbed_light_that_frees_the_carrier_eV": {"HISS": 3.44}, "doubts_on_the_cross_section": "The coupling is that of one of several orbitals of nearly the same energy, so the carrier's own may differ.", "direct_multiphonon_cross_section_at_300_K_cm²": {"HSE06": 3.9e-23, "DD-r²SCAN": "under 1e-24", "HISS": 1.6e-24, "r²SCAN": 2.1e-18}, "in_HSE06": {"coupling_eV_per_u½Å": 0.0012, "coupling_taken_at": "Ru_Zn(+1)", "Sommerfeld_factor_at_300_K": 1.0, "coefficient_at_300_K_cm³_per_s": 3.5e-16, "cross_section_cm²": {"150 K": 2.3e-24, "450 K": 4.9e-22}, "its_activation_energy_near_300_K_eV": 0.15}}, "agreement_between_methods": {"the_level_lies": {"in the gap's upper half": "HSE06, DD-r²SCAN and HISS", "outside the gap": "r²SCAN"}, "the_lower_barrier_on_the_curves_is": {"the electron's": "HSE06, DD-r²SCAN and HISS", "the hole's": "r²SCAN"}, "the_electron's_capture_is": {"not inverted": "HSE06, DD-r²SCAN and r²SCAN", "inverted": "HISS"}, "the_hole's_capture_is": {"inverted": "HSE06, DD-r²SCAN, HISS and r²SCAN"}, "range_of_λ_among_the_hybrids_as_percent_of_its_mean": 8}, "atoms_in_HSE06": {"orbital_that_takes_the_carrier": "By Löwdin's projections at x = 0.5 and one k-point, which can make like atoms differ, it has 84% on Ru1 (mostly d), and 0% on the half of the atoms that is furthest from the defect.", "bonds_and_near_distances_that_change_most_Å_from_+1_to_0": ["O4–Ru1 2.046 → 2.207", "O3–Ru1 2.041 → 2.197", "O4–Zn4 2.016 → 1.948", "O3–Zn1 2.024 → 1.961", "Zn3–O4 2.016 → 1.955", "O4–Zn2 2.015 → 1.955"], "columns": "atom | place at x = 0, in Å from the defect's middle | move to x = 1, in Å | moments at x = 0 and 1, in μB | Bader charges likewise", "nearest_atoms": ["Ru1 | 0.00 0.00 0.00 | -0.14 -0.08 -0.10 | 3.72 3.22 | 1.61 1.18", "O1 | -1.68 0.97 -0.64 | -0.10 0.11 -0.02 | 0.26 0.16 | -1.24 -1.28", "O2 | 0.00 -1.94 -0.65 | 0.05 -0.14 -0.02 | 0.26 0.17 | -1.24 -1.27", "O3 | 1.68 0.97 -0.64 | 0.02 0.02 -0.01 | 0.26 0.12 | -1.24 -1.28", "O4 | 0.00 0.00 2.05 | 0.00 0.00 0.06 | 0.26 0.12 | -1.24 -1.28", "Zn1 | 1.65 0.95 -2.67 | -0.01 -0.01 0.06 | 0.01 0.01 | 1.31 1.30", "Zn2 | 0.00 -1.92 2.66 | 0.01 0.04 -0.02 | 0.01 0.01 | 1.31 1.31", "Zn3 | -1.66 0.96 2.66 | 0.03 -0.02 -0.03 | 0.01 0.01 | 1.31 1.31", "Zn4 | 1.66 0.96 2.66 | -0.04 -0.02 -0.04 | 0.01 0.01 | 1.31 1.31"]}, "curves_in_HSE06": {"columns": "x | Q in u½Å | the cell's energy in eV above its own minimum, of Ru_Zn(+1) | of Ru_Zn(0). Brackets mark a point that the curve leaves out, as one charge's electrons are changing their state there or before it, and a dash one that wasn't obtained.", "points": ["-1.85 | -4.71 | 2.584 | –", "-1.36 | -3.48 | 1.403 | –", "-0.91 | -2.31 | 0.609 | –", "-0.45 | -1.15 | 0.148 | (0.904)", "0.00 | 0.00 | 0.000 | 0.584", "0.25 | 0.64 | 0.043 | 0.333", "0.50 | 1.27 | 0.170 | 0.151", "0.75 | 1.91 | 0.375 | 0.038", "1.00 | 2.55 | 0.654 | 0.000", "1.48 | 3.77 | 1.378 | 0.140", "1.99 | 5.08 | 2.397 | 0.595", "2.53 | 6.45 | 3.691 | 1.390", "3.11 | 7.94 | (4.921) | 2.584"]}, "host_crystal": {"primitive_cell_Å": ["3.2354 0.0000 0.0000", "-1.6177 2.8020 0.0000", "0.0000 0.0000 5.2115"], "supercell_matrix": [[2, 4, -1], [1, -3, -1], [-4, -3, -1]], "nearest_image_Å": 12.4, "means_over_directions_in_r²SCAN": {"optical_permittivity": 4.36, "static_permittivity": 9.08, "mean_longitudinal_optical_phonon_meV": 70}, "masses_of_one_band_and_valley_in_HSE06": {"electron": {"density_of_states": 0.25, "harmonic_mean": 0.25}, "hole": {"density_of_states": 1.7, "harmonic_mean": 0.7}}}, "notes_on_the_results": {"notes_with_values_in_HSE06_unless_they_name_another_method": ["In r²SCAN the level lies outside the gap, so one of the two charges would give up its carrier to a band.", "In r²SCAN the carrier changes its orbital on the defect between the minima. The curves keep to one orbital, so barriers beyond that change are less sure."]}, "run_times": ["HSE06 relaxation and search for lower electronic states in our DFT code, 3 runs (140 atoms): 39 to 48 s each on one H100.", "HSE06 in our DFT code: both charges' relaxations, the points of both curves, and the searches for lower electronic states (140 atoms): 298 s on one H100.", "HSE06 relaxation of the perfect supercell, and band edges in the primitive cell, in our DFT code (140 atoms): 13 s on one H200.", "HSE06 electron–phonon couplings with the band edges in our DFT code (140 atoms): 154 s on one H100.", "DD-r²SCAN in our DFT code: both charges' relaxations, the points of both curves, and the searches for lower electronic states (140 atoms): 344 s on one H100.", "DD-r²SCAN relaxation of the perfect supercell, and band edges in the primitive cell, in our DFT code (140 atoms): 17 s on one H200.", "HISS in our DFT code: both charges' relaxations, the points of both curves, and the searches for lower electronic states (140 atoms): 347 s on one H100.", "HISS relaxation of the perfect supercell, and band edges in the primitive cell, in our DFT code (140 atoms): 26 s on one H200.", "r²SCAN in our DFT code: both charges' relaxations, the points of both curves, and the searches for lower electronic states (140 atoms): 1,336 s on 32 vCPUs (AMD EPYC 9755).", "r²SCAN relaxation of the perfect supercell, and band edges in the primitive cell, in our DFT code (140 atoms): 12 s on 32 vCPUs (AMD EPYC)."]}